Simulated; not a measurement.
{"formula": "SnSiP3", "space_group": "Pnma", "property": "Bader charges", "method": {"name": "r²SCAN, with Bader's analysis of the density", "program": "our DFT code", "known_error": "In our tests on over 100 crystals, our DFT code's and VASP's mean charges of an element differed by 0.01 e in the median, and by about 0.3 e at most, in perchlorates, where our DFT code's match a calculation with all the electrons."}, "notes": ["Sites are numbered by element in the order of the structure's list, and are given only where an element's atoms differ by 0.05 e or more.", "A Bader charge is not an oxidation state: in a salt it's usually smaller, and in an alloy it also counts how the atoms share the space.", "Our own script averages the atoms' charges, and gives any maximum of the density on a bond between two like atoms of a non-metal or metalloid to those atoms.", "Electrons between the atoms, as in an electride, count as an atom's unless the density has a maximum there.", "The values leave out spin–orbit coupling."], "structure": {"cell": {"a": 6.314, "b": 10.292, "c": 6.547}, "sites": [["Sn", "4a", 0, 0, 0], ["Si", "4c", 0.0198, 0.25, 0.416], ["P", "4c", 0.3832, 0.25, 0.4029], ["P", "8d", 0.0881, 0.5707, 0.4115]], "relaxed_in": "r²SCAN", "starting_structure": "a calculated one from the Alexandria database"}, "values": {"mean_charges_e": {"Sn": 0.98, "Si": 1.97, "P": -0.98}, "charges_of_unlike_sites_e": {"P1": -1.31, "P2": -0.82}, "mean_basin_volumes_Å3": {"Sn": 20.2, "Si": 9.5, "P": 25.6}}, "ground_state": {"method": "r²SCAN", "program": "our DFT code", "energy_above_hull_meV_per_atom": 32, "magnetic_order": "none"}, "run_times": {"this_property": ["Our DFT code, r²SCAN single point with Bader charges (20 atoms, 216 k-points): 20 s on 16 vCPUs (AMD EPYC)."]}}